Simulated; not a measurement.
{"formula": "Ca3Cr2Si3O12", "space_group": "Ia-3d", "property": "relaxed structure and ground state", "method": {"name": "HSEsol", "program": "dft", "in_general": "The crystal is relaxed with density functional theory in a plane-wave PAW code, using HSEsol, a hybrid of PBEsol with a quarter of exact exchange at short range, with spin. DFT starts from a learned potential's guess (PET-MAD or PET-OMat) where that lies near the starting structure, and from the starting structure too where the guess goes far. A few collinear magnetic orders are tried wherever a moment survives, and the relaxation keeps the starting symmetry unless such an order lowers it. All this is at 0 K, for perfectly ordered crystals, without zero-point energy, spin–orbit coupling, a Hubbard U or long-range dispersion forces. Here r²SCAN relaxes each crystal first and searches its magnetic orders. HSEsol then relaxes it again on a coarser k-mesh, and its energy is corrected to the usual mesh by the change that r²SCAN shows between the two. In HSE06, where we tested it, that leaves an error of about 2 meV per atom in an insulator, and up to 20 in a metal. Where both functionals give a crystal no moments and a gap of over 0.15 eV, and r²SCAN shows that the coarser mesh displaces its structure, that is corrected in the same way.", "caveats": ["HSEsol keeps HSE06's screening length, which HSE06's authors chose partly by its agreement with 13 solids' measured band gaps, and this crystal may have been among them."]}, "values": {"volume_Å3_per_atom": 10.54, "density_g_per_cm3": 3.94, "formation_energy_eV_per_atom": -3.057, "band_gap_eV": 5.33, "least_direct_gap_eV": 5.34, "magnetic_order": "antiferromagnetic", "net_spin_moment_μB_per_formula_unit": 0.0, "largest_atomic_spin_moment_μB": 2.44}, "structure": {"cell": {"a": 11.904}, "sites": [["Ca", "24c", 0.125, 0, 0.25], ["Cr", "16a", 0, 0, 0], ["Si", "24d", 0.375, 0, 0.25], ["O", "96h", 0.0389, 0.0477, 0.654]], "relaxed_in": "HSEsol", "starting_structure": "a measured one from the Crystallography Open Database", "before_relaxation": {"space_group": "Ia-3d", "cell": {"a": 11.997}, "sites": [["Ca", "24c", 0.125, 0, 0.25], ["Cr", "16a", 0, 0, 0], ["Si", "24d", 0.375, 0, 0.25], ["O", "96h", 0.0392, 0.0477, 0.6543]]}}, "measured": ["Measured at an unlisted temperature: a = 11.997 Å (Andrut and Wildner, Physics and Chemistry of Minerals, 2002; COD 9007149). The relaxed volume is 2.3% smaller. In the measured cell, the relaxed fractional coordinates put every atom within 0.01 Å of its measured place."], "notes_on_the_results": {"notes": ["Relaxed Ca₃Cr₂Si₃O₁₂: space group Ia-3d, 80 atoms in the primitive cell, 10.54 Å³ per atom, 3.94 g/cm³", "Neighbours: Ca has 8 O (4 at 2.33 and 4 at 2.48 Å). Cr has 6 O at 1.97 Å [CrO₆ octahedron]. Si has 4 O at 1.64 Å [SiO₄ tetrahedron, angles 102 to 113°]. O has 1 Si at 1.64 Å, 1 Cr at 1.97 Å (Si–O–Cr 134°) and 2 Ca at 2.33 and 2.48 Å. The shortest Ca–Si distance is 2.98 Å, Ca–Cr 3.33 Å, Cr–Si 3.33 Å, Ca–Ca 3.64 Å and Si–Si 3.64 Å.", "Formation energy: −3.057 eV per atom, from fcc Ca (space group Fm-3m), antiferromagnetic bcc Cr (space group Im-3m), Si (space group Fd-3m) and O₂ molecules.", "Magnetism: antiferromagnetic, with no net moment. Spins are opposed in all of the Cr–Cr pairs at 5.15 Å and in none at 5.95 Å. The spins form alternating (100) layers, 3.0 Å apart. The moments within atomic spheres, whose radii are about 0.4 of each atom's shortest bond and so grow with it, are Cr ±2.44 μB. r²SCAN searched the magnetic orders from 15 collinear starts, and its best with opposed spins was then relaxed in HSEsol, as were parallel spins. In HSEsol it lies 1.4 meV per Cr below them. In r²SCAN itself, the best order with opposed spins lies 1.7 meV per Cr below parallel spins.", "r²SCAN had relaxed the crystal to 10.81 Å³ per atom.", "Band gap (HSEsol): 5.33 eV, indirect, from H to a point near k = (0.5, 0, 0). At their nearest, the two edges' k-points lie 0.26 Å⁻¹ apart. The least direct gap is 5.34 eV, at H. On this structure r²SCAN's gap is 3.45 eV, and its least direct gap is 3.47 eV. Here k is in the reciprocal axes of the conventional cell."]}, "run_times": {"this_calculation": ["The learned potential PET-OMat, first guess at the structure, which DFT may not use (80 atoms): 15 s on 4 vCPUs (Intel Xeon).", "r²SCAN single point, 22 runs (80 atoms, spin-polarised): from 9 s (2×2×2 k-mesh, light settings) to 76 s (4×4×4 k-mesh) on 16 vCPUs (AMD EPYC), summing to 8.5 min.", "r²SCAN single point (80 atoms, 2×2×2 k-mesh, light settings): 14 s on 4 vCPUs (AMD EPYC).", "r²SCAN relaxation (80 atoms, 3×3×3 k-mesh, spin-polarised, 5 steps): 29 s on 16 vCPUs (AMD EPYC).", "HSEsol single point, 4 runs (80 atoms, 2×2×2 k-mesh, spin-polarised): 4.9 to 8.9 min each on 32 vCPUs, summing to 29 min.", "PBEsol+U single point, 2 runs (80 atoms, 2×2×2 k-mesh, spin-polarised): 50 to 51 s each on 4 vCPUs (AMD EPYC).", "HSEsol relaxation, 2 runs (80 atoms, 2×2×2 k-mesh, spin-polarised, 5 steps): 16 to 18 min each on 32 vCPUs (AMD EPYC).", "r²SCAN single point with band energies, 2 runs (80 atoms, 4×4×4 k-mesh, spin-polarised): 39 s (bands at 12 k-points) and 47 s (bands at 8 k-points) on 16 vCPUs (AMD EPYC).", "HSEsol single point with band energies (80 atoms, 2×2×2 k-mesh, bands at 1 k-point, spin-polarised): 4.5 min on 32 vCPUs (AMD EPYC).", "Together these used 39 vCPU-hours."]}}